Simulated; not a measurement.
{"formula": "Pt5AgZn4", "space_group": "P4/mmm", "property": "orbital make-up of the electronic states", "method": {"name": "r²SCAN, with Löwdin's projections of the states", "program": "our DFT code", "known_error": "In our tests on 61 crystals, our DFT code and VASP agreed within 0.05 eV on a centre and 1 point on a share nine times in ten, but another choice of orbitals often changes a share by 10 to 60% of itself, and typically moves a centre by 0.1 eV, or by 0.3 for an early metal's d and 0.7 for a metal's p."}, "notes": ["Our DFT code projects the states on free atoms' orbitals, made orthogonal by Löwdin's method, and our own script averages over energy, so counts and shares are approximate.", "A shell's centre is the mean energy of the middle 80% of its filled states, over all its element's atoms, and its marks are the means around their 10% and 90% points. Its count includes its share of the bonds, so a formally empty shell has one too.", "In our tests against measurement (in arXiv:1505.05245 and arXiv:2007.11150), r²SCAN put the d states of Zn and Cd 1.6 to 3.2 eV too high.", "Energies are from the Fermi level, and states are counted down to −12 eV, or −17 for Zn 3d. A shell may have gaps between its marks, so its centre is a mean and needn't be a level. Weight in a distant band can pull a mark far out, and the centre too.", "Densities of states are of both spins, and are converged to about 5%, except beside narrow peaks and in dips. Those at the Fermi level are averaged over about 0.1 eV, so beside a steep edge they take in its tail.", "These states are calculated without spin–orbit coupling, which would split Pt 5d."], "caution": "Some of these results are doubtful; see the notes after them.", "values": {"filled_shells": {"Pt 5d": {"electrons_per_atom": 9.3, "centre_eV": -3.13, "lower_mark_eV": -5.9, "upper_mark_eV": -1.3}, "Ag 4d": {"electrons_per_atom": 9.8, "centre_eV": -4.28, "lower_mark_eV": -5.6, "upper_mark_eV": -2.2}, "Zn 3d": {"electrons_per_atom": 10.0, "centre_eV": -7.31, "lower_mark_eV": -7.8, "upper_mark_eV": -6.1}}, "states_at_the_fermi_level_per_eV_per_atom": 0.25, "mean_states_per_eV_per_atom_in_ranges_from_the_fermi_level": {"−1.5 to 0 eV": 0.62, "−0.3 to 0 eV": 0.27, "0 to 0.3 eV": 0.23, "0 to 1.5 eV": 0.23}, "shares_at_the_fermi_level_percent": {"Pt 5d": 44, "Ag 4d": 3, "Zn 3d": 1, "the rest": 51}, "states_at_the_fermi_level_per_eV_per_atom_of_its_element": {"Pt 5d": 0.22, "Ag 4d": 0.081, "Zn 3d": 0.009}}, "structure": {"cell": {"a": 2.86, "c": 17.781}, "sites": [["Pt", "1a", 0, 0, 0], ["Pt", "2g", 0, 0, 0.194], ["Pt", "2g", 0, 0, 0.3852], ["Ag", "1d", 0.5, 0.5, 0.5], ["Zn", "2h", 0.5, 0.5, 0.0973], ["Zn", "2h", 0.5, 0.5, 0.2921]], "relaxed_in": "r²SCAN", "starting_structure": "a calculated one from the Alexandria database"}, "ground_state": {"method": "r²SCAN", "program": "our DFT code", "energy_above_hull_meV_per_atom": 6, "magnetic_order": "none"}, "notes_on_the_results": {"notes": ["Within 1.5 eV of the Fermi level the density of states, per eV and atom and averaged over about 0.1 eV, is highest (1.20) at the lower end of that range. Within 1.5 eV of the Fermi level it is lowest (0.19) at +0.60 eV.", "The rest of the states lies in shells that aren't named, such as most elements' outer s, or in no orbital, as between the atoms. At the Fermi level it is so large that the named shells are a poor description. Most metals' empty p shells aren't projected on, so their neighbours' counts and shares take in part of that weight."]}, "run_times": {"this_property": ["Our DFT code, r²SCAN single point with density of states (10 atoms, 432 k-points, 2,116-point k-mesh for the density of states): 20 s on 16 vCPUs (AMD EPYC)."]}}